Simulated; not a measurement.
{"formula": "ScIrGe", "space_group": "P-62m", "property": "plasma frequency and Fermi velocity", "method": {"name": "r²SCAN", "program": "The DFT code and BoltzTraP2 26.3.1", "known_error": "In our tests on 28 metals, its plasma frequencies missed the measured ones by 13% in the median and were mostly too high, most of all in the magnets Fe and FeSn, at 1.7 and 2.6 times the measured."}, "notes": ["BoltzTraP2 interpolated the bands from 126 irreducible k-points. The sums over the Fermi surface are at 300 K, without spin–orbit coupling. The plasma frequency is Drude's, unscreened. All electrons are taken to have one mean free path λ, which isn't calculated. Correlations that make electrons heavier are left out."], "caution": "Some of these results are doubtful; see the notes after them.", "values": {"plasma_frequency_eV": 4.34, "rms_fermi_velocity_1e5_m_per_s": 6.48, "resistivity_times_mean_free_path_1e-16_ohm_m2": 18.0, "lowest_plasma_frequency_eV": 1.84, "highest_plasma_frequency_eV": 7.05, "resistivity_times_mean_free_path_along_best_axis_1e-16_ohm_m2": 7.19, "resistivity_times_mean_free_path_along_worst_axis_1e-16_ohm_m2": 71.7}, "structure": {"cell": {"a": 6.638, "c": 3.868}, "sites": [["Sc", "3f", 0.4184, 0, 0], ["Ir", "3g", 0.7544, 0, 0.5], ["Ge", "1a", 0, 0, 0], ["Ge", "2d", "1/3", "2/3", 0.5]], "relaxed_in": "r²SCAN", "starting_structure": "a calculated one from the Open Quantum Materials Database"}, "ground_state": {"method": "r²SCAN", "program": "dft", "energy_above_hull_meV_per_atom": 6, "magnetic_order": "none"}, "notes_on_the_results": {"notes": ["The plasma frequency is 1.84 eV in the ab plane and 7.05 along c, with a root mean square of 4.34. On their own k-mesh, these sums have 0.28 states per eV and atom at the Fermi level.", "The resistivity times λ is 71.7 × 10⁻¹⁶ Ω m² in the ab plane and 7.19 along c, with a harmonic mean of 18.0.", "Its free electrons move almost only along one direction. Such a metal often opens a gap by a Peierls distortion, which needs a larger cell or less symmetry than the relaxation allows.", "The remaining notes are on the crystal's structure and ground state.", "The crystal lies 6 meV per atom above another structure of this formula, one from the Materials Project in space group Pnma."]}, "run_times": {"this_property": ["r²SCAN single point with band energies, 2 runs (9 atoms, 360 k-points): 20 s (bands at 56 k-points) and 27 s (bands at 126 k-points) on 4 vCPUs (AMD EPYC).", "r²SCAN single point with band energies (9 atoms, 360 k-points, bands at 320 k-points): 21 s on 16 vCPUs (AMD EPYC).", "BoltzTraP2, band interpolation and Boltzmann transport, 2 runs (9 atoms, 5 bands): 4 s (56 irreducible k-points) and 5 s (126 irreducible k-points) on 4 vCPUs (AMD EPYC).", "Together these used 9.3 vCPU-minutes."]}}